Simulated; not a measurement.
{"formula": "Li2PdO2", "space_group": "Immm", "property": "point defect", "of": {"defect": "Mg on Li's site"}, "method": {"name": "HSE06 supercell at one k-point, with the atoms held where r²SCAN left them after a search in PBEsol, and corrected for its size", "program": "VASP 6.6.1, with our DFT code for the band gap and the permittivities, and pydefect 0.10.1 for the correction"}, "notes": ["Charges from +1 to −1 were calculated, in a supercell of 80 atoms whose images lie 9.6 Å apart. There, at one mean-value k-point, away from Γ, VASP relaxed ten defect structures with PBEsol, and then, with r²SCAN, the best at each charge that the defect held. A relaxation stops, often at its first step in the second functional, once it is predicted to gain under 4 meV more in the first or 8 meV in the second, and that gain is counted. One that runs out of steps may have up to 50 meV left. The size correction (after Kumagai and Oba) uses a static permittivity of 5.7 to 14.4 by axis.", "Only the nearest neighbours are listed, so longer bonds may be left out.", "In such a compound of Pd, HSE06's gap may be too wide as well as too narrow, and the levels' depths err with it.", "The remaining notes are on the crystal's structure and ground state.", "In our tests on compounds of Rh, Ir, Pd, Pt or Au with oxygen or a halogen, the gap in r²SCAN was typically 30 to 50% narrower than HSE06's, which may itself be too wide."], "caution": "Some of these results are doubtful; see the notes after them.", "values": {"host_band_gap_eV": 3.2, "stable_charges": [1, 0], "further_charges_may_be_stable": true, "transition_levels": [{"charges": "+1/0", "above_valence_band_eV": 2.31, "below_conduction_band_eV": 0.89}]}, "structure": {"cell": {"a": 2.991, "b": 3.743, "c": 9.203}, "sites": [["Li", "4i", 0, 0, 0.2992], ["Pd", "2a", 0, 0, 0], ["O", "4j", 0.5, 0, 0.1509]], "relaxed_in": "r²SCAN", "starting_structure": "a measured one from the Crystallography Open Database"}, "ground_state": {"method": "r²SCAN", "program": "our DFT code", "energy_above_hull_meV_per_atom": 0, "magnetic_order": "none"}, "notes_on_the_results": {"notes": ["VASP then ran HSE06 on two of the defect's structures and on the perfect cell, with the atoms held. Those are the states that were stable in r²SCAN or might become so, and the hybrid hasn't tested any other charge. The valence-band top is the perfect cell's highest level, moved by r²SCAN's step from its k-point to the true top, and the gap of 3.2 eV is HSE06's by our DFT code.", "As the Fermi level rises through the gap, the defect's charge goes from +1 to 0. (+1/0) lies 2.31 eV above the valence-band top and 0.89 eV below the conduction-band bottom. No negative state was found to be stable in the gap (but no starting structure put a second electron into the first one's distortion).", "Counting from the valence-band top, the study from r²SCAN's energies, in the same gap, has (+1/0) at 2.12 eV. That study's energy at a charge of 0 isn't plain r²SCAN's, whose self-interaction tends to spread a carrier. The trapped electron's energy is taken from its orbital, as calculated in the same structure without that carrier.", "At a charge of +1, it has 4 O at 1.95 to 2.00 Å, where Li had 4 O at 1.93 to 2.02 Å. At a charge of 0, with one unpaired electron and 71% of the atoms' spin on one Pd, it has 4 O at 1.95 to 1.98 Å, where Li had 4 O at 1.93 to 2.02 Å.", "With self-interaction taken out, the study in r²SCAN traps an electron 1.08 eV from the conduction-band bottom, at a charge of 0. Methods can differ by half an eV or more on such a carrier, even on one structure.", "At a charge of −1 the extra electrons spread widely from each of the search's usual starting structures that settled in PBEsol, whose conduction band lies too low. So four distorted starting structures were relaxed again at a k-point where that band lies 0.31 eV higher. None gave a settled structure with those electrons localised in the gap. A DX centre isn't ruled out."], "on_the_method": {"known_error": "Twenty donors' levels were 0.13 eV from measured ones on average, but the eight deeper than 0.1 eV were 0.3 off and the worst 1.2."}}, "run_times": {"this_property": ["Our DFT code, r²SCAN single point (5 atoms, 200 k-points): 5 s on 4 vCPUs (AMD EPYC).", "Our DFT code, HSE06 single point with band energies (5 atoms, 243 k-points, bands at 6 k-points): 20 s on 16 vCPUs (AMD EPYC).", "Our DFT code, r²SCAN single point with band energies (5 atoms, 384 k-points, bands at 4 k-points): 7 s on 4 vCPUs (AMD EPYC).", "Our DFT code, r²SCAN DFPT Γ-point phonons, permittivity and Born charges with their ground state (5 atoms, 320 k-points, further k-points of its own for the field's response): 16 s on 16 vCPUs (AMD EPYC).", "pydefect, finite-size charge corrections, 18 runs: 2 to 5 s each on 4 vCPUs (AMD EPYC), summing to 52 s.", "Its runs, timed or not, include those on the perfect crystal, and the semilocal search for the defect's structures."]}}